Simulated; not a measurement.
{"material": "amorphous SiO₂/largely crystalline HfO₂ with an oxide layer of 75% Gd and 25% Lu", "family": "dipole layers between amorphous silica and largely crystalline hafnia", "design": {"dopant": "Gd", "codopant": "Lu", "share": 25}, "added_cations_1e14_per_cm2": {"Gd": 5.44, "Lu": 1.81}, "method": "Learned potentials made this structure. NEP89 quenched the two films, and PET-MAD relaxed them, and then, with every mass set to 25 u, melted the middle of the stack at 5000 K, held it at 3200 K for 4.5 ps, cooled it to 1400 K in 9 ps and then to 100 K, and relaxed it. r²SCAN in VASP at 420 eV (PAW, Γ point, dipole correction) then relaxed it for up to 12 steps, towards 0.12 eV/Å. Atoms tagged 0 stayed where the potentials put them, and those tagged 2 moved as one body. A threshold shift is the vacuum step of a blank, which is the same stack with a layer of HfO₂, less this stack's. The learned potential is poor for open 4f shells, so it melted Y in place of Gd, and only the DFT relaxation tells the two apart. There Gd is trivalent, with its 4f electrons held in the core, so their levels are left out of the gap. Our DFT code has no PAW file of Eu, Gd or Yb with 4f in the core, so VASP calculated these cells. The undoped ones are our DFT code's.", "check_against_measurements": "This method missed its check: for six elements, differences between mean shifts were 0.32 V off, where 0.25 was allowed and predicting no change gives 0.44. That supports a large change's direction, and not its size. The other quantities are unchecked. Measured with Gd alone, in other stacks: about −0.35 V from a cap of unknown dose, though +0.11 V without the gate's silicon overlayer (Caraveo-Frescas et al., Applied Physics Letters, 2012). No measured shift was compared for Lu.", "limits": "There is no silicon channel, gate metal or fixed charge, and the layer was put at the interface by hand. The potentials have no explicit long-range electrostatics. PET-MAD's energies favour large dipoles more than r²SCAN's do, so it probably exaggerates differences between layers. The slab's free faces can set its gap. The melt's height is fixed by an assumed volume for each oxide, which the added thickness mostly repeats.", "note": "This is one small glass. Its step scatters from glass to glass by 0.6 to 1.2 V, depending on the layer, so only the mean of many is a prediction. A state's shares are of its weight inside VASP's PAW spheres, and another division would give other shares.", "zero_of_the_shifts": "The blank only adds HfO₂ to HfO₂, which should shift nothing, yet its vacuum step lies 0.26 ± 0.05 V from that of the stack with no layer, for an unknown cause. So the zero of these shifts is unsure by about that much, and those from the blank were mostly more negative than the measured ones.", "threshold_shift_of_all_cells_V": {"mean": -0.464, "standard_error": 0.085, "cells": 128, "mean_from_the_stack_with_no_layer": -0.2}, "r2SCAN": {"vacuum_step_hafnia_less_silica_eV": 1.504, "slab_gap_eV": 1.589, "highest_filled_state_shares": {"Si": 0.0, "O": 0.91, "Hf": 0.08, "Gd": 0.01, "Lu": 0.0}, "lowest_empty_state_shares": {"Si": 0.37, "O": 0.62, "Hf": 0.0, "Gd": 0.01, "Lu": 0.0}, "threshold_shift_V": -3.12, "largest_force_left_eV_per_angstrom": 0.673, "dopants": {"Gd": {"effective_coordination_number": 5.66, "oxygen_bond_angstrom": 2.312, "share_of_its_oxygens_on_Si": 0.59, "share_of_its_oxygens_on_Hf": 0.59}, "Lu": {"effective_coordination_number": 5.08, "oxygen_bond_angstrom": 2.241, "share_of_its_oxygens_on_Si": 0.5, "share_of_its_oxygens_on_Hf": 0.5}}, "Si_O_Si_bridges": 38, "oxygens_on_one_Si": 19, "O_O_bonds": 0}, "structure_from_the_learned_potentials": {"cell_angstrom": [10.5, 10.5, 29.0], "elements": "Si O Si O O O O O O Si O O O O Si Si O Si O Si O O O O Si O Si Si O O Si O O Si Si Si O O O Si O Si O O O Si Si Si Si O O O O O O O O O O O Si Si O O Si O O Si O O O O Hf O O O O O O O O O O O Hf Hf Hf O Hf O O O O O Hf Hf O O Hf O Hf O O O Hf O O O O Hf Hf O O Hf O O O O Hf Hf O O Hf Hf O O Hf O O Hf O O O Hf Hf O O O Hf O Hf O Hf O O O Gd O O O Gd Lu O O Gd Gd O O O Gd O Lu O Gd", "tags": "11101010110010101110000110000110000010011010110111100110111000100001110011112122211211121222111221212222121122212221211121121112211112211221222211111111111111111111", "positions_angstrom": [[5.816, 1.698, 16.16], [0.426, 0.9, 10.516], [5.23, 8.024, 14.779], [9.895, 1.526, 6.121], [0.755, 1.384, 12.941], [2.95, 8.216, 5.399], [6.693, 8.595, 15.111], [3.954, 6.67, 8.824], [10.365, 0.394, 15.311], [1.038, 0.11, 11.98], [7.539, 0.433, 5.353], [5.524, 9.154, 5.324], [4.317, 7.973, 16.162], [8.316, 4.594, 7.765], [6.681, 9.029, 10.849], [4.426, 3.384, 8.647], [2.287, 6.875, 14.024], [6.995, 5.275, 8.556], [4.32, 3.207, 10.265], [0.412, 2.685, 6.664], [1.203, 8.597, 7.31], [1.874, 0.763, 8.289], [1.94, 2.366, 6.248], [6.386, 6.736, 7.953], [8.134, 6.222, 11.4], [10.326, 4.081, 6.099], [7.068, 9.426, 5.794], [8.041, 10.284, 8.394], [0.317, 2.795, 8.293], [5.475, 8.351, 9.895], [1.992, 5.865, 12.757], [9.375, 7.399, 7.345], [2.1, 6.208, 6.894], [9.219, 7.242, 5.727], [4.06, 9.236, 6.054], [2.875, 1.327, 7.099], [2.454, 1.233, 14.929], [3.12, 4.274, 8.319], [8.546, 5.795, 5.402], [0.898, 1.421, 14.553], [7.405, 1.535, 15.983], [1.636, 7.568, 6.121], [7.596, 7.793, 11.352], [5.764, 4.244, 8.294], [7.356, 5.494, 10.113], [4.22, 3.726, 11.873], [8.265, 1.59, 6.23], [5.136, 7.699, 8.446], [0.563, 6.825, 10.41], [5.677, 3.999, 12.45], [7.609, 10.027, 9.909], [0.289, 7.352, 5.194], [3.415, 0.221, 6.055], [9.709, 6.185, 10.93], [5.323, 6.61, 14.003], [9.588, 9.929, 8.058], [8.052, 5.577, 12.86], [3.472, 2.592, 12.712], [1.682, 7.074, 11.585], [7.849, 1.303, 7.808], [10.303, 8.498, 8.108], [2.657, 5.803, 8.368], [1.376, 5.904, 9.347], [7.112, 9.356, 7.426], [8.732, 4.411, 6.221], [4.313, 8.902, 7.605], [8.168, 8.371, 5.193], [0.744, 1.471, 9.115], [3.304, 5.158, 12.053], [0.153, 8.204, 9.645], [4.19, 2.051, 7.744], [7.878, 3.098, 5.728], [6.262, 9.265, 19.842], [8.329, 3.989, 15.307], [0.769, 5.96, 20.136], [5.722, 9.754, 11.888], [0.74, 4.316, 23.806], [4.116, 3.214, 19.845], [4.242, 4.316, 23.806], [0.741, 9.565, 23.807], [9.493, 1.907, 21.797], [4.385, 0.704, 20.151], [5.172, 2.96, 15.333], [7.741, 9.564, 23.806], [7.754, 8.02, 16.719], [0.771, 4.889, 18.358], [7.871, 4.884, 18.467], [4.243, 9.565, 23.806], [2.638, 7.475, 19.8], [5.992, 9.882, 21.987], [5.99, 1.909, 21.797], [9.493, 9.882, 21.986], [4.148, 8.643, 19.322], [6.403, 9.184, 17.865], [4.142, 4.762, 18.491], [2.491, 8.414, 23.377], [4.238, 7.124, 23.744], [2.526, 3.497, 17.905], [9.492, 3.165, 23.379], [7.889, 8.401, 20.159], [4.242, 5.75, 22.276], [7.744, 4.315, 23.807], [7.744, 7.123, 23.747], [4.243, 1.875, 23.753], [9.558, 7.424, 19.649], [2.491, 4.634, 21.988], [2.423, 6.296, 18.15], [0.758, 4.956, 13.101], [9.493, 4.629, 21.984], [5.992, 3.164, 23.38], [9.493, 8.414, 23.378], [9.658, 6.073, 18.114], [0.742, 7.123, 23.751], [4.243, 0.503, 22.281], [2.486, 7.16, 21.793], [4.057, 5.928, 20.115], [0.743, 1.874, 23.752], [2.49, 0.63, 18.038], [9.167, 2.308, 16.265], [2.622, 6.78, 16.118], [2.494, 1.912, 21.798], [8.033, 5.837, 20.133], [9.641, 2.16, 19.633], [2.492, 3.166, 23.381], [0.714, 0.759, 20.116], [0.884, 8.484, 19.587], [2.523, 1.91, 19.582], [5.993, 4.632, 21.988], [5.993, 7.158, 21.795], [5.937, 2.216, 19.649], [1.144, 5.24, 16.139], [9.61, 1.133, 17.907], [5.988, 4.071, 18.359], [7.743, 0.5, 22.279], [0.741, 5.752, 22.277], [1.566, 8.531, 16.387], [5.05, 0.403, 15.534], [7.742, 1.873, 23.749], [0.743, 0.502, 22.28], [7.272, 0.546, 20.086], [7.744, 5.749, 22.277], [9.495, 7.157, 21.795], [5.992, 8.415, 23.377], [2.493, 9.886, 21.989], [0.422, 2.848, 15.181], [4.234, 8.992, 13.845], [4.205, 0.755, 13.569], [3.929, 5.189, 16.378], [9.275, 8.661, 17.88], [2.621, 10.215, 11.842], [3.844, 8.352, 11.926], [6.423, 4.775, 14.209], [0.206, 9.378, 12.521], [5.431, 1.511, 17.75], [2.778, 3.458, 15.737], [4.269, 9.922, 17.418], [7.097, 6.273, 17.192], [7.835, 3.082, 19.725], [9.507, 3.625, 17.821], [0.219, 8.734, 14.649], [0.794, 3.28, 19.682], [9.872, 5.28, 14.701], [9.291, 7.317, 15.216], [0.561, 9.97, 18.015]]}, "structure_after_r2SCAN": {"cell_angstrom": [10.5, 10.5, 29.0], "elements": "Si O Si O O O O O O Si O O O O Si Si O Si O Si O O O O Si O Si Si O O Si O O Si Si Si O O O Si O Si O O O Si Si Si Si O O O O O O O O O O O Si Si O O Si O O Si O O O O Hf O O O O O O O O O O O Hf Hf Hf O Hf O O O O O Hf Hf O O Hf O Hf O O O Hf O O O O Hf Hf O O Hf O O O O Hf Hf O O Hf Hf O O Hf O O Hf O O O Hf Hf O O O Hf O Hf O Hf O O O Gd O O O Gd Lu O O Gd Gd O O O Gd O Lu O Gd", "tags": "11101010110010101110000110000110000010011010110111100110111000100001110011112122211211121222111221212222121122212221211121121112211112211221222211111111111111111111", "positions_angstrom": [[6.132, 1.668, 15.676], [0.345, 0.752, 10.419], [5.407, 8.215, 14.39], [9.895, 1.526, 6.121], [0.892, 1.349, 12.718], [2.95, 8.216, 5.399], [6.927, 8.661, 14.62], [3.954, 6.67, 8.824], [10.556, 0.41, 15.129], [1.107, 0.016, 11.824], [7.539, 0.433, 5.353], [5.524, 9.154, 5.324], [4.652, 7.969, 15.811], [8.316, 4.594, 7.765], [6.738, 9.018, 10.842], [4.426, 3.384, 8.647], [2.484, 6.95, 13.67], [6.987, 5.276, 8.552], [4.383, 3.176, 10.261], [0.412, 2.685, 6.664], [1.203, 8.597, 7.31], [1.874, 0.763, 8.289], [1.94, 2.366, 6.248], [6.376, 6.719, 7.905], [8.12, 6.189, 11.4], [10.326, 4.081, 6.099], [7.068, 9.426, 5.794], [8.041, 10.284, 8.394], [0.317, 2.795, 8.293], [5.55, 8.323, 9.868], [2.008, 5.89, 12.515], [9.375, 7.399, 7.345], [2.1, 6.208, 6.894], [9.219, 7.242, 5.727], [4.06, 9.236, 6.054], [2.875, 1.327, 7.099], [2.615, 1.215, 14.673], [3.12, 4.274, 8.319], [8.546, 5.795, 5.402], [1.063, 1.413, 14.32], [7.697, 1.419, 15.365], [1.636, 7.568, 6.121], [7.657, 7.779, 11.311], [5.764, 4.244, 8.294], [7.307, 5.494, 10.106], [4.27, 3.906, 11.795], [8.265, 1.59, 6.23], [5.147, 7.693, 8.444], [0.485, 6.784, 10.325], [5.674, 4.315, 12.398], [7.644, 10.027, 9.9], [0.289, 7.352, 5.194], [3.415, 0.221, 6.055], [9.662, 6.092, 10.83], [5.347, 6.907, 13.411], [9.588, 9.929, 8.058], [8.082, 5.537, 12.851], [3.494, 2.883, 12.754], [1.62, 7.104, 11.42], [7.849, 1.303, 7.808], [10.303, 8.498, 8.108], [2.657, 5.803, 8.368], [1.312, 5.882, 9.253], [7.112, 9.356, 7.426], [8.732, 4.411, 6.221], [4.313, 8.902, 7.605], [8.168, 8.371, 5.193], [0.757, 1.484, 9.122], [3.308, 5.298, 11.682], [0.078, 8.191, 9.634], [4.19, 2.051, 7.744], [7.878, 3.098, 5.728], [6.486, 9.28, 19.349], [8.408, 4.041, 15.357], [1.014, 6.012, 19.589], [5.782, 9.821, 11.809], [0.981, 4.381, 23.264], [4.423, 3.291, 19.343], [4.483, 4.381, 23.264], [0.982, 9.63, 23.264], [9.734, 1.972, 21.255], [4.611, 0.771, 19.61], [5.485, 3.003, 14.989], [7.982, 9.629, 23.264], [7.885, 8.074, 16.283], [1.068, 4.912, 17.865], [8.151, 4.869, 17.842], [4.484, 9.629, 23.264], [2.863, 7.503, 19.294], [6.233, 9.947, 21.444], [6.231, 1.974, 21.255], [9.734, 9.946, 21.444], [4.348, 8.689, 18.835], [6.577, 9.228, 17.379], [4.449, 4.814, 18.007], [2.732, 8.479, 22.835], [4.479, 7.189, 23.202], [2.839, 3.602, 17.41], [9.734, 3.23, 22.837], [8.161, 8.443, 19.493], [4.483, 5.814, 21.734], [7.985, 4.38, 23.265], [7.985, 7.188, 23.205], [4.484, 1.94, 23.211], [9.792, 7.403, 19.089], [2.732, 4.698, 21.446], [2.763, 6.299, 17.654], [0.828, 4.957, 12.914], [9.734, 4.694, 21.442], [6.233, 3.229, 22.838], [9.734, 8.478, 22.836], [9.923, 6.084, 17.512], [0.983, 7.188, 23.208], [4.484, 0.567, 21.739], [2.727, 7.225, 21.251], [4.323, 5.993, 19.603], [0.984, 1.939, 23.21], [2.685, 0.797, 17.551], [9.351, 2.257, 15.957], [2.934, 6.838, 15.708], [2.735, 1.977, 21.256], [8.306, 5.856, 19.518], [9.936, 2.292, 19.2], [2.733, 3.231, 22.839], [0.963, 0.848, 19.612], [1.097, 8.496, 19.086], [2.804, 2.034, 19.101], [6.234, 4.697, 21.446], [6.234, 7.222, 21.252], [6.216, 2.255, 19.136], [1.442, 5.302, 15.69], [9.678, 1.149, 17.59], [6.259, 4.096, 17.802], [7.984, 0.564, 21.737], [0.982, 5.816, 21.735], [1.976, 8.595, 16.055], [5.282, 0.443, 15.034], [7.983, 1.938, 23.206], [0.984, 0.567, 21.738], [7.476, 0.568, 19.585], [7.985, 5.814, 21.735], [9.736, 7.222, 21.253], [6.233, 8.479, 22.834], [2.734, 9.95, 21.447], [0.534, 2.861, 14.866], [4.227, 9.124, 13.663], [4.295, 0.777, 13.125], [4.314, 5.249, 15.726], [9.563, 8.68, 17.176], [2.666, 10.146, 11.59], [3.903, 8.076, 11.876], [6.394, 4.93, 14.317], [0.246, 9.33, 12.401], [5.786, 1.492, 17.268], [3.01, 3.499, 15.174], [4.392, 10.017, 16.952], [7.231, 6.27, 16.581], [8.086, 3.126, 19.158], [9.898, 3.626, 17.444], [0.297, 8.709, 14.532], [1.14, 3.362, 19.238], [9.948, 5.251, 14.548], [9.409, 7.221, 14.857], [0.781, 10.086, 17.618]]}, "run_times": ["melt and quench of 2 cells with the learned potential PET-MAD, 64 runs (164 atoms): 1,991 to 5,593 s each on 4 vCPUs (AMD EPYC, Intel Xeon).", "r²SCAN relaxation in VASP, 128 runs (164 atoms): 2,190 to 6,919 s each on 16 vCPUs (AMD EPYC, Intel Xeon).", "a step, with no result as it stopped with an error, 8 runs: 3,705 to 4,633 s each on 16 vCPUs (AMD EPYC, Intel Xeon)."]}